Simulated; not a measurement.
{"formula": "SrNb4O8", "space_group": "Cm", "property": "relaxed structure and formation energy", "method": {"name": "r²SCAN", "program": "dft", "known_error": "On oxides and halides in our tests, it missed measured formation enthalpies by 0.07 eV per atom and volumes by 1% on average. Its competing phases and elements may have used any of our builds. Put on one zero, their energies agreed within 0.13 meV per atom in nine of ten, but about one magnetic run in fifty ended in another state."}, "notes": ["A learned potential took the relaxation's first steps, and DFT finished it. No distortion of lower symmetry was looked for, except any that an order of spins or orbitals brings, so the crystal may be unstable against one.", "The hull is built from a list of measured and predicted phases of these elements, in the same method. Most of those were relaxed by a learned potential and then loosely by DFT, which in a few left the potential's cell as it was.", "In our tests the cohesive energies of 22 transition metals missed by 0.4 eV per atom on average, and a compound carries its elements' errors in proportion.", "The states at the Fermi level are averaged over about 0.1 eV.", "A label such as Sr1 counts that element's sites, in the structure's order.", "The formation energy is relative to fcc Sr (ferromagnetic in r²SCAN, unlike the real metal; the moments lower that metal by about 8 meV per Sr atom), bcc Nb and O₂ molecules.", "Our list of phases has no other structure of this formula, so none was compared."], "values": {"formation_energy_eV_per_atom": -2.851, "energy_above_hull_meV_per_atom": 23, "cohesive_energy_eV_per_atom": 6.72, "band_gap_eV": 0.0, "states_at_fermi_level_per_eV_per_atom": 0.17, "unenhanced_sommerfeld_coefficient_mJ_per_K2_per_mol_of_atoms": 0.39, "density_g_per_cm3": 5.93, "volume_Å3_per_atom": 12.66, "magnetic_order": "none", "dimensions_of_bonding": 3, "is_polar": true, "nearest_neighbours_Å": {"Nb–O": 1.94, "Sr–O": 2.35}, "neighbours": {"Sr1 and Sr2": "8 O at 2.42 to 2.60 Å", "Sr3": "8 O (2 at 2.35, 4 at 2.62 and 2 at 2.63 Å)", "Nb1, Nb2, Nb3 and Nb4": "4 O at 2.02 to 2.07 Å and 5 Nb (1 at 2.60 to 2.61 and 4 at 3.06 to 3.12 Å)", "Nb5, Nb6, Nb7 and Nb8": "6 O at 1.94 to 2.26 Å and 2 Nb at 3.06 to 3.12 Å [NbO₆ octahedron, uneven bonds, angles 73 to 128°]", "O1 and O12": "3 Nb at 1.98 to 2.20 Å", "O2, O5, O6, O7 and O8": "3 Nb at 2.01 to 2.23 Å and 1 Sr at 2.60 to 2.63 Å", "O3": "2 Nb at 1.98 and 2.00 Å (112° apart) and 2 Sr at 2.46 and 2.51 Å", "O4": "2 Nb at 1.94 and 1.97 Å (115° apart) and 1 Sr at 2.35 Å", "O9": "2 Nb at 1.97 and 2.00 Å (154° apart) and 1 Sr at 2.42 Å", "O10": "2 Nb at 2.01 and 2.05 Å (149° apart) and 2 Sr at 2.45 and 2.62 Å", "O11": "3 Nb (1 at 2.02, 1 at 2.07 and 1 at 2.26 Å) and 1 Sr at 2.59 Å"}, "shortest_distances_of_other_pairs_Å": {"Sr–Sr": 3.28, "Sr–Nb": 3.39}, "lowest_mixture_of_other_formulas": [{"formula": "SrNb8O14", "space_group": "Pbam", "share_of_atoms": 0.59, "formation_energy_eV_per_atom": -2.769, "structure_is_from": "the Materials Project"}, {"formula": "SrNb2O6", "space_group": "P2_1/c", "share_of_atoms": 0.231, "formation_energy_eV_per_atom": -3.131, "structure_is_from": "the Materials Project"}, {"formula": "SrNb2O4", "space_group": "Pbcm", "share_of_atoms": 0.179, "formation_energy_eV_per_atom": -2.891, "structure_is_from": "the Materials Project"}], "energy_above_that_mixture_meV_per_atom": 23}, "structure": {"cell": {"a": 9.721, "b": 10.5, "c": 9.714, "beta": 95.38}, "sites": [["Sr", "2a", 0, 0, 0], ["Sr", "2a", 0.2527, 0, 0.2485], ["Sr", "2a", 0.5376, 0, 0.5321], ["Nb", "2a", 0.0282, 0, 0.5284], ["Nb", "2a", 0.2287, 0, 0.7264], ["Nb", "2a", 0.5317, 0, 0.0252], ["Nb", "2a", 0.7295, 0, 0.2256], ["Nb", "4b", 0.013, 0.215, 0.7413], ["Nb", "4b", 0.0177, 0.2835, 0.2427], ["Nb", "4b", 0.2419, 0.2841, 0.0078], ["Nb", "4b", 0.2478, 0.2156, 0.5165], ["O", "4b", 0.0829, 0.361, 0.8953], ["O", "4b", 0.0931, 0.134, 0.3926], ["O", "4b", 0.1294, 0.1776, 0.1267], ["O", "4b", 0.1373, 0.3148, 0.634], ["O", "4b", 0.1682, 0.1324, 0.8638], ["O", "4b", 0.1745, 0.3639, 0.3634], ["O", "4b", 0.3646, 0.3648, 0.1662], ["O", "4b", 0.3684, 0.1332, 0.6703], ["O", "4b", 0.3778, 0.3269, 0.8771], ["O", "4b", 0.3872, 0.1639, 0.3815], ["O", "4b", 0.3952, 0.1336, 0.0892], ["O", "4b", 0.3994, 0.3605, 0.5804]], "relaxed_in": "r²SCAN", "before_relaxation": {"source": "a guess, made by putting other elements into another crystal's structure, and relaxing or resizing it with learned potentials", "space_group": "Cm", "cell": {"a": 9.744, "b": 10.557, "c": 9.734, "beta": 95.37}, "sites": [["Sr", "2a", 0, 0, 0], ["Sr", "2a", 0.2522, 0, 0.2476], ["Sr", "2a", 0.5368, 0, 0.5317], ["Nb", "2a", 0.0309, 0, 0.5289], ["Nb", "2a", 0.2289, 0, 0.7266], ["Nb", "2a", 0.5325, 0, 0.0273], ["Nb", "2a", 0.7299, 0, 0.2253], ["Nb", "4b", 0.0129, 0.2176, 0.7412], ["Nb", "4b", 0.0175, 0.2815, 0.2427], ["Nb", "4b", 0.2424, 0.2819, 0.0074], ["Nb", "4b", 0.2478, 0.2187, 0.5163], ["O", "4b", 0.0861, 0.3617, 0.8977], ["O", "4b", 0.0962, 0.1345, 0.3944], ["O", "4b", 0.1289, 0.1771, 0.1262], ["O", "4b", 0.1374, 0.3158, 0.6341], ["O", "4b", 0.1645, 0.1329, 0.8612], ["O", "4b", 0.1718, 0.3636, 0.3613], ["O", "4b", 0.3619, 0.364, 0.1629], ["O", "4b", 0.3666, 0.1333, 0.6672], ["O", "4b", 0.3774, 0.3262, 0.8766], ["O", "4b", 0.387, 0.1632, 0.3809], ["O", "4b", 0.3974, 0.1337, 0.0921], ["O", "4b", 0.4017, 0.3604, 0.583]]}}, "notes_on_the_results": {"notes": ["Through their 8 O, Sr1 and Sr3 each share edges with 1 Sr and 10 Nb. Through its 8 O, Sr2 shares edges with 2 Sr and 10 Nb. Through its 4 to 6 O, each Nb shares edges with 1 to 4 Sr and 0 to 2 Nb, and corners with 6 to 8 Nb (Nb–O–Nb 98 to 154°).", "The relaxed crystal is itself among the listed phases, one built by analogy with a form of CaNb₄O₈.", "No lower state came from starting with parallel or opposed spins."]}, "run_times": {"relaxation_and_ground_state": ["The learned potential PET-MAD, first guess at the structure, which DFT may not use (39 atoms): 22 s on 4 vCPUs (AMD EPYC).", "r²SCAN single point, 28 runs: from 12 s (39 atoms, 36 k-points, light settings) to 2.5 min (78 atoms, 24 k-points, spin-polarised, light settings) on 16 vCPUs (AMD EPYC), summing to 16 min.", "r²SCAN relaxation (39 atoms, 72 k-points, 7 steps): 36 s on 16 vCPUs (AMD EPYC).", "r²SCAN single point with band energies (39 atoms, 96 k-points, bands at 149 k-points): 2.0 min on 16 vCPUs (AMD EPYC).", "Together these used 5.0 vCPU-hours."]}}